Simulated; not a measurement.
{"formula": "RhSi", "space_group": "P2_1/c", "property": "plasma frequency and Fermi velocity", "method": {"name": "r²SCAN", "program": "The DFT code and BoltzTraP2 26.3.1", "known_error": "In our tests on 28 metals, its plasma frequencies missed the measured ones by 13% in the median and were mostly too high, most of all in the magnets Fe and FeSn, at 1.7 and 2.6 times the measured."}, "notes": ["BoltzTraP2 interpolated the bands from 550 irreducible k-points. The sums over the Fermi surface are at 300 K, without spin–orbit coupling. The plasma frequency is Drude's, unscreened. All electrons are taken to have one mean free path λ, which isn't calculated. Correlations that make electrons heavier are left out.", "The remaining notes are on the crystal's structure and ground state.", "A real form can lie above another if it is made at high pressure or temperature. DFT can also misrank two forms, as r²SCAN puts rutile above anatase, and hcp Co above bcc."], "caution": "Some of these results are doubtful; see the notes after them.", "structure": {"cell": {"a": 4.563, "b": 4.567, "c": 5.584, "beta": 114.92}, "sites": [["Rh", "4e", 0.2, 0.1432, 0.3802], ["Si", "4e", 0.2851, 0.646, 0.5555]], "relaxed_in": "r²SCAN", "starting_structure": "a measured one from the Crystallography Open Database"}, "values": {"plasma_frequency_eV": 1.4, "rms_fermi_velocity_1e5_m_per_s": 3.78, "resistivity_times_mean_free_path_1e-16_ohm_m2": 98.0, "lowest_plasma_frequency_eV": 1.2, "highest_plasma_frequency_eV": 1.64, "resistivity_times_mean_free_path_along_best_axis_1e-16_ohm_m2": 74.4, "resistivity_times_mean_free_path_along_worst_axis_1e-16_ohm_m2": 129}, "measured": ["Measured on RhSi (P213): plasma energy 1.39 eV (Drude fit to the optical conductivity from reflectivity).", "Measured on RhSi (phase not stated): plasma energy 1.39 eV (unscreened, free-carrier (Drude) response, optical conductivity)."], "ground_state": {"method": "r²SCAN", "program": "dft", "energy_above_hull_meV_per_atom": 24, "magnetic_order": "none"}, "notes_on_the_results": {"notes": ["The plasma frequency is 1.64 eV at 6° from the normal to the ab plane, 1.32 along b and 1.20 at 6° from a, with a root mean square of 1.40. On their own k-mesh, these sums have 0.069 states per eV and atom at the Fermi level.", "The resistivity times λ is 74.4 × 10⁻¹⁶ Ω m² at 3° from the normal to the ab plane, 106 along b and 129 at 3° from a, with a harmonic mean of 98.0.", "In this method it has few carriers, whose number rests on a slight overlap of the bands, so these figures are only rough.", "The remaining notes are on the crystal's structure and ground state.", "The crystal lies 24 meV per atom above another structure of this formula, one from the Materials Project in space group Pnma."]}, "run_times": {"this_property": ["r²SCAN single point with band energies, 3 runs (8 atoms, 420 k-points): from 8 s (bands at 216 k-points) to 11 s (bands at 320 k-points) on 16 vCPUs (AMD EPYC), summing to 30 s.", "BoltzTraP2, band interpolation and Boltzmann transport, 2 runs (8 atoms): 2 s (3 bands, 216 irreducible k-points) and 3 s (4 bands, 550 irreducible k-points) on 4 vCPUs (AMD EPYC).", "Together these used 8.3 vCPU-minutes."]}}